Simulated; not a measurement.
{"formula": "Ti4Ir5Al", "space_group": "P4/mmm", "property": "electric field gradients and quadrupole couplings", "method": {"name": "r²SCAN", "program": "dft", "known_error": "These runs use's own PAW data, which differ from the ground state's."}, "notes": ["The gradients are for atoms at rest. Vzz is the tensor's principal value of largest size. A coupling is the size of eQVzz/h, for the isotope's tabulated quadrupole moment Q (Stone, IAEA, INDC(NDS)-0833, 2021). A site's number counts its element's sites in the structure's order.", "Spin–orbit coupling is left out, which can move the gradients at and beside Ir. In our tests it moved some heavy elements' by next to nothing, and Bi's in Bi₂Se₃ by over half."], "caution": "Some of these results are doubtful; see the notes after them.", "values": {"sites": {"Ti1": {"Vzz_1e21_V_per_m2": 0.23, "asymmetry": 0.0, "isotope": "49Ti", "quadrupole_coupling_size_MHz": 1.39, "highest_NQR_line_MHz": 0.298}, "Ti2": {"Vzz_1e21_V_per_m2": 0.37, "asymmetry": 0.0, "isotope": "49Ti", "quadrupole_coupling_size_MHz": 2.23, "highest_NQR_line_MHz": 0.478}, "Ir1": {"Vzz_1e21_V_per_m2": -10.3, "asymmetry": 0.0, "Vzz_axis": "along c (towards a neighbouring Ir)", "isotope": "191Ir", "quadrupole_coupling_size_MHz": 203, "highest_NQR_line_MHz": 101}, "Ir2": {"Vzz_1e21_V_per_m2": -12.0, "asymmetry": 0.0, "Vzz_axis": "along c (towards a neighbouring Ir)", "isotope": "191Ir", "quadrupole_coupling_size_MHz": 238, "highest_NQR_line_MHz": 119}, "Ir3": {"Vzz_1e21_V_per_m2": -13.5, "asymmetry": 0.0, "Vzz_axis": "along c (towards a neighbouring Ir)", "isotope": "191Ir", "quadrupole_coupling_size_MHz": 266, "highest_NQR_line_MHz": 133}, "Al": {"Vzz_1e21_V_per_m2": -0.9, "asymmetry": 0.0, "isotope": "27Al", "quadrupole_coupling_size_MHz": 3.2, "highest_NQR_line_MHz": 0.961}}}, "structure": {"cell": {"a": 3.167, "c": 14.658}, "sites": [["Ti", "2g", 0, 0, 0.0999], ["Ti", "2g", 0, 0, 0.3028], ["Ir", "1c", 0.5, 0.5, 0], ["Ir", "2h", 0.5, 0.5, 0.2007], ["Ir", "2h", 0.5, 0.5, 0.4019], ["Al", "1b", 0, 0, 0.5]], "relaxed_in": "r²SCAN", "starting_structure": "a calculated one from the Alexandria database"}, "ground_state": {"method": "r²SCAN", "program": "dft", "energy_above_hull_meV_per_atom": 110, "magnetic_order": "none"}, "notes_on_the_results": {"notes": ["By Löwdin's projections in the DFT code, Ir1's d orbitals hold 8.02 electrons, and dxy + dx²−y² − (dxz + dyz)/2 − dz² is +0.08, with z along the axis of Vzz; Ir2's d orbitals hold 8.02 electrons, and dxy + dx²−y² − (dxz + dyz)/2 − dz² is +0.07, with z along the axis of Vzz; Ir3's d orbitals hold 8.10 electrons, and dxy + dx²−y² − (dxz + dyz)/2 − dz² is +0.09, with z along the axis of Vzz. These counts move charge from anions to cations, so they compare only between sites with like neighbours, and to about 0.03 electron. A positive imbalance makes Vzz more positive, but uneven p orbitals, which aren't counted, often outweigh it.", "The gradient at Ir1, Ir2 and Ir3 is less sure than the known error says.", "At Ti1, Ti2 and Al, a coarser mesh of k-points may change the gradient by up to a quarter, or by 0.04 × 10²¹ V/m² where it is small."]}, "run_times": {"this_property": ["r²SCAN single point with electric field gradients (10 atoms, 2,592 k-points): 83 s on 4 vCPUs (Intel Xeon).", "r²SCAN single point with electric field gradients on a coarser k-mesh as a check (10 atoms, 1,176 k-points): 36 s on 4 vCPUs (Intel Xeon).", "r²SCAN single point (10 atoms, 676 k-points): 18 s on 4 vCPUs (AMD EPYC).", "Together these used 9.1 vCPU-minutes."]}}